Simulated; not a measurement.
{"film": "amorphous InGaZnO₄ of low density (5.24 g/cm³)", "defect": "an oxygen vacancy", "series": "Oxygen vacancies in amorphous InGaZnO₄ of low density (5.24 g/cm³), from site to site", "method": "Plane-wave PAW DFT in our DFT code, at the one k-point (¼, ¼, ¼) and at the film's own fixed lattice. r²SCAN found the structures, with the middle of a smooth cutoff at 330 eV in the searches and then at 540 eV. HSE06, DD-PBE0 and HISS are single points at those structures, at 510 eV. DD-PBE0 has 1/ε∞ = 0.307 of exact exchange, by the film's calculated ε∞, and HISS is a double range-separated hybrid. An even number of electrons was relaxed without spin, and then tested for a lower magnetic state in r²SCAN, but in the hybrids only at saddles with a narrow gap. \"HSE06, relaxed\" is no single point, but has each structure converged again in HSE06. At each charge DFT relaxed starting structures about the site, and for a full shell that stayed there a learned potential proposed more. The lowest form at the site was taken, which needn't be the lowest in the cell. Where hops were searched, it then settled, step by step, into any lower minimum that it reaches with its electrons kept, either over less than 0.2 eV or, if that minimum is no hop away, by a way no higher than its lowest hop. Values are for the settled form unless they say otherwise. A vacancy lies at that O site of the perfect film which is left over when all O are matched to those by the least movement, so it can move while trapped electrons stay on some of the same metals. An ionised one often settles at another site, and its main level then includes that move. Annealing, which wasn't done, would let an ionised one find lower sites and the glass close up further about it, and so raise its levels. A formation energy has the Fermi level at the conduction edge, counts O from ½O₂ and H from ½H₂ at rest, and has Kumagai and Oba's correction for a charge's images. A level (q/q′) is the Fermi level at which those charges tie. Levels are counted from the same method's conduction edge in the perfect cell, with its atoms at rest, so a negative one is in the gap and a positive one in the band. That edge is at Γ, from a 2×2×2 mesh. Electrons that spread over more than a quarter of the atoms are the band's, and give no value. Atoms' shares and charges, lengths and harmonic wavenumbers are r²SCAN's. A free energy adds the ideal gas and three modes for each atom that comes or goes, and no other change in the film's vibrations or edges. To see whether the glass itself had relaxed, each full shell's form was undone, with any missing O put back in the best of up to 25 holes. A form one hop away wasn't, and may include such a gain. It's the end of one of the lowest few hops, and others may end lower. In, Ga and Zn count as bonded to O within 2.65, 2.35 and 2.5 Å, and to H within 2.45, 2.2 and 2.25. A bond to O is broken or made if it passes that by 0.15 Å on both sides. Coordinates are in Å from the O, the vacant site, the H or the middle of two H.", "film's_making": "The film is modelled by 8 cubic, periodic and stoichiometric cells of 168 atoms, with no surface and no hydrogen of their own. A learned potential cooled each from a melt, at 10 K/ps from 1,900 to 700 K, in a swollen box that it then released, which left it less dense, with wider voids. r²SCAN relaxed the cells to zero pressure, though a cube keeps a shear stress of about 1 GPa, and aged them: it put a vacancy (neutral, and +2) or a proton at each O, or a hydride beside each metal atom, relaxed, undid that and relaxed again, and kept any form that was over 0.04 eV lower with no O–O or metal–metal bond. A wider search can still find lower ones. A sputtered or ALD film isn't made so, and its structure may differ.", "known_errors": "At 34 sites r²SCAN's search was repeated with twice the effort and another seed. Of their 60 forms, 49 kept their energy within 0.05 eV. Seven came out lower, by up to 0.4 eV (about 30% of r²SCAN's gap), and four higher, by up to 0.75. Forms in five compositions were relaxed again in cells eight times as large, in r²SCAN at the lower cutoff and with no new search. Some bare vacancies then gave their electrons to the band, and fell by 0.4 to 1.5 eV (30% of r²SCAN's gap or more), so the small cell can hold forms that a film wouldn't. They were all three neutral ones whose filled level lay within 0.3 eV of the conduction edge, three of 13 from there to 0.7, and seven of nine at +1 within 0.6, but none of 13 deeper forms. With electrons kept at the defect, 39 levels moved by 0.05 eV (root mean square; 4% of that gap), and 81 formation energies by 0.06, but 20 others, in which more than five atoms move over 0.5 Å, by 0.18 (15%). At the same structures, 16 r²SCAN levels differed in VASP by 0.04 eV, and 40 formation energies by 0.07 (root mean squares; 3 and 5% of the gap). From each method's conduction edge, 29 levels lay on average 0.57 eV higher in r²SCAN than in the RPA with G₀W₀'s edge, and 0.40 higher in HSE06 (19 and 14% of G₀W₀'s gap). DD-PBE0's and HISS's differed from the RPA's by 2 and 5% of it (root mean squares), though their gaps are 17% wider. Where the ionised vacancy barely stays at its site, how far it settles depends on the search. ", "lab_check": "We found no measured thermodynamic level or formation energy of this defect in an amorphous film, so those and their trends with composition are unchecked. In crystalline ZnO, each method makes the vacancy deep, with no stable +1 charge, as is observed. Its filled level's depth there was 32% (1.0 eV) less than its absorption peak's energy in HSE06, which misses our bar of 0.8 eV, and 9 to 11% less in DD-PBE0 and HISS. With no bar set, 53 neutral vacancies' filled levels in amorphous InGaZnO₄ were compared with the mean optical depths of states in two sorts of transistor, which were put down to vacancies only by comparison with DFT. On average HSE06's were 17 and 31% too shallow, DD-PBE0's 36 and 13% too deep, and HISS's within 15%. HSE06's gap of amorphous InGaZnO₄ is 21% under measured ones, and DD-PBE0's and HISS's are 8 to 9% over.", "cell": {"atoms": "In24 Ga24 Zn24 O96", "side_Å": 13.47, "film's_density_g/cm³": 5.24}, "site": "cell 3, site 156 (Ga2Zn), an O that was chosen at random, apart from its cell's others", "that_O_in_the_perfect_film": {"its_metals_(and_how_many_O_each_has)": "Ga at 1.80 Å (4 O), Ga at 1.87 Å (4 O), Zn at 1.95 Å (4 O)", "Bader_charge_e": -1.32, "electron's_potential_energy_over_the_mean_at_O_eV": -0.22, "atoms_within_3.5_Å_xyz": "O 0.00 0.00 0.00; Ga 0.92 -1.16 -1.02; Ga -1.78 0.51 0.20; Zn 0.56 0.54 1.78; O -1.39 1.00 1.97; O 2.36 1.21 1.21; O -2.79 -0.96 -0.19; O -2.13 1.92 -0.88; O 0.58 -2.95 -0.63; O 2.73 -0.76 -1.26; O 0.66 -1.44 -2.81"}, "cell's_gap_eV": {"r²SCAN": 1.25, "HSE06": 2.36, "DD-PBE0": 3.6, "HISS": 3.22, "HSE06, relaxed": 2.39}, "calculated_static_permittivity_in_the_correction": 10.0, "charges": [{"charge": "+2", "starting_structures": "26, of which 1 went to another place or bonding", "film's_change": {"furthest_move": "O by 1.69 Å", "move_over_0.5_Å": "6 O, 2 Ga and 2 Zn", "bonds_broken": "4 In–O and 1 Zn–O", "bonds_made": "1 In–O, 2 Ga–O and 2 Zn–O"}, "atoms_within_3.5_Å_xyz": "Zn 0.47 -0.11 1.60; O 0.96 -1.66 0.37; O -1.50 0.72 1.81; O 2.11 1.06 1.04; Ga 1.65 -1.59 -1.33; Ga -2.62 0.80 0.32; O -2.02 1.87 -1.03; O -2.81 -0.89 -0.40; O 0.20 -1.96 -2.39; O 2.91 -0.29 -1.68", "formation_energy_eV": {"r²SCAN": 3.17, "HSE06": 3.35, "DD-PBE0": 4.47, "HISS": 4.38, "HSE06, relaxed": 3.42}, "of_which_the_images'_correction_in_r²SCAN_eV": 0.51}, {"charge": "+1", "starting_structures": "6, of which 2 gave electrons to the conduction band and 1 trapped their charge elsewhere in the film", "trapped_electrons": {"of_the_highest_filled_level": "Ga with 3 O has 33% (and gains 0.55 e), Zn with 3 O has 13% (and gains 0.14 e)", "closest_of_those_metals": "Ga–Zn at 3.12 Å, against 3.30 in the perfect film"}, "film's_change": {"furthest_move": "O by 1.03 Å", "move_over_0.5_Å": "1 O and 1 Ga", "bonds_broken": "1 In–O", "bonds_made": "1 Ga–O"}, "trapped_electrons'_Kohn–Sham_level_eV": {"r²SCAN": -1.18, "HSE06": -1.81, "DD-PBE0": -2.93, "HISS": -2.41, "HSE06, relaxed": -1.85}, "formation_energy_eV": {"r²SCAN": 4.18, "HSE06": 4.36, "DD-PBE0": 5.03, "HISS": 5.21, "HSE06, relaxed": 4.42}, "of_which_the_images'_correction_in_r²SCAN_eV": 0.16}, {"charge": "0", "starting_structures": "28, of which 5 gave electrons to the conduction band", "trapped_electrons": {"of_the_highest_filled_level": "Ga with 3 O has 24% (and gains 0.77 e), Zn with 3 O has 20% (and gains 0.43 e)", "closest_of_those_metals": "Ga–Zn at 2.50 Å, against 3.30 in the perfect film"}, "film's_change": {"furthest_move": "O by 1.03 Å", "move_over_0.5_Å": "4 O, 1 Ga, 2 In and 1 Zn", "bonds_broken": "2 In–O", "bonds_made": "3 In–O, 1 Ga–O and 1 Zn–O"}, "atoms_within_3.5_Å_xyz": "Zn 0.43 0.01 1.38; Ga 0.92 -1.16 -0.78; O -1.56 0.78 1.84; Ga -2.62 0.78 0.33; O -2.03 1.84 -1.04; O -2.76 -0.95 -0.33; O 2.62 0.99 0.90; O 0.59 -1.29 -2.65; O 0.65 -3.04 -0.68; O 0.63 3.20 0.46; O 2.93 -1.18 -1.27; O 1.22 0.04 3.22", "trapped_electrons'_Kohn–Sham_level_eV": {"r²SCAN": -1.26, "HSE06": -1.93, "DD-PBE0": -3.03, "HISS": -2.48, "HSE06, relaxed": -2.02}, "formation_energy_eV": {"r²SCAN": 3.5, "HSE06": 3.47, "DD-PBE0": 3.68, "HISS": 4.14, "HSE06, relaxed": 3.48}}], "level_(+2/0)_from_the_conduction_edge_eV": {"r²SCAN": 0.16, "HSE06": 0.06, "DD-PBE0": -0.39, "HISS": -0.12, "HSE06, relaxed": 0.03}, "stable_charge_at_the_conduction_edge,_before_any_hop": {"r²SCAN": "+2", "HSE06": "+2", "DD-PBE0": "0", "HISS": "0", "HSE06, relaxed": "+2"}, "those_methods_agree_on_it": false, "levels_with_every_charge_at_the_chosen_site_eV": {"(+2/+1)": {"r²SCAN": 1.01, "HSE06": 1.01, "DD-PBE0": 0.56, "HISS": 0.83, "HSE06, relaxed": 1.0}, "(+1/0)": {"r²SCAN": -0.68, "HSE06": -0.89, "DD-PBE0": -1.35, "HISS": -1.07, "HSE06, relaxed": -0.94}}, "correlation_energy_U_there,_the_second_electron's_level_less_the_first's_eV": {"r²SCAN": -1.69, "HSE06": -1.9, "DD-PBE0": -1.91, "HISS": -1.9, "HSE06, relaxed": -1.93}, "notes": ["At charge +2, the film doesn't go back once the defect is undone, but in r²SCAN stays 0.30 eV over where it began."], "note_on_the_runs": "A run of rough relaxations has up to four, with the time of all and the steps of the longest.", "run_times": ["rough r²SCAN relaxations of a search, in our DFT code, 33 runs (167 to 168 atoms): 58 to 940 s each on 8 vCPUs (AMD EPYC).", "relaxations with a learned potential, and not DFT, 2 runs (167 atoms): 5 to 8 s each on one shared H100.", "r²SCAN relaxation and single point, in our DFT code, 5 runs (167 to 168 atoms): 231 to 835 s each on 8 vCPUs (AMD EPYC).", "single points in HSE06, DD-PBE0, HISS, with the search for lower states, in our DFT code, 4 runs (167 to 168 atoms): 42 to 175 s each on one H200.", "HSE06 relaxation and single point, in our DFT code, 4 runs (167 to 168 atoms): 23 to 61 s each on one H200.", "rough r²SCAN relaxations of a search, in our DFT code, 4 runs (167 atoms): 371 to 621 s each on 4 vCPUs (AMD EPYC, Intel Xeon).", "the molecule O₂ in each method, in our DFT code (2 atoms): 46 s on one H200.", "r²SCAN force constants by finite differences, in our DFT code (168 atoms): 314 s on 8 vCPUs (Intel Xeon).", "single points in r²SCAN, HSE06, DD-PBE0, HISS, with the search for lower states, in our DFT code (168 atoms): 137 s on one H200.", "single points in HSE06, with the search for lower states, in our DFT code (168 atoms): 43 s on one H200."]}